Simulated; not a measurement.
{"material": "amorphous Si₅₄Al₂₂B₁₇P₇ oxide", "family": "silicate glasses and oxynitrides", "design": {"base": "Si", "second": "Al", "second_percent": 22, "third": "P", "third_percent": 7, "fourth": "B", "fourth_percent": 17, "nitrogen": 0}, "nominal_atomic_percent": {"Al": 7.75, "B": 5.99, "O": 64.79, "P": 2.46, "Si": 19.01}, "method": "One cell of this glass, which learned potentials quenched from the melt and DFT then relaxed. One cell's values scatter about the glass's. Springs kept the hot anions from pairing. So fast a quench leaves more disorder than a real glass has, and the composition may really crystallise or unmix. VASP then calculated the cells in r²SCAN+rVV10 at one k-point, without spin. A cell counts as relaxed if no force is over 0.15 eV/Å. A learned potential proposes how the ions follow a strain or a field, and directions in which it slides are pinned. That can leave one cell's modulus a fifth too high. The moduli are Voigt's averages, an upper bound. Neighbours are counted within 1.32 times the cation's usual distance to its three nearest anions, and their means are over the cations. The mean bond length averages each kind of bond's median. The formation energy is from the elements' crystals and molecules, whose runs had their own cutoff and k-meshes, with no correction. The electrons' responses are plain r²SCAN's. The spectrum is of independent electrons on a finer mesh, with the empty bands raised by HSE06's shift. Tauc's line is fitted where α is 30,000 to 200,000 per cm, and no gap is given where it ends well below the cells' lowest transitions. The index is at 633 nm, from ε∞ in a finite field, with that spectrum's dispersion.", "check_against_measurements": {"summary": "Against measurements on dense films and bulk glasses of oxides and oxynitrides, this method's mean error, and its root-mean-square error in a change, were: density 1% low and 5% (45 cases); Young's modulus 18% low and 21% (29 cases); index 1% high and 3% (34 cases); dielectric constant κ 3% low and 37% (76 cases); Tauc gap 13% low and 23% (31 cases, and 1 with no value). Over amorphous materials of all sorts, they were 1% high and 2% for 50 bond lengths, and 1% high and 13% for 53 coordination numbers. No formation energy or thermal conductivity was compared.", "properties": {"density": {"bar": "met", "least_change_taken_as_resolved": "12%"}, "Young's modulus": {"bar": "missed, with an error in a change of 21% (23% among films), against a bar of 11% and 64% for predicting no change", "least_change_taken_as_resolved": "26%"}, "refractive index": {"bar": "missed, with an error in a change of 4.1% among films, against a bar of 3.5% and 19% for predicting no change", "least_change_taken_as_resolved": "7%"}, "dielectric constant κ": {"bar": "missed, with an error in a change of 37% (45% among films), against a bar of 15% and 90% for predicting no change", "least_change_taken_as_resolved": "57%"}, "Tauc gap": {"bar": "missed, with an error in a change of 23%, against a bar of 9% and 39% for predicting no change", "least_change_taken_as_resolved": "26%"}, "mean bond length": {"bar": "missed, with an error in a change of 2.7% among films, against a bar of 2% and 22% for predicting no change", "least_change_taken_as_resolved": "4%"}, "mean coordination number": {"bar": "missed, with an error in a change of 13% (15% among films), against a bar of 10% and 69% for predicting no change", "least_change_taken_as_resolved": "17%"}}}, "atoms_in_the_cell": {"Al": 8, "B": 6, "O": 64, "P": 2, "Si": 19}, "density_g_per_cm3": 2.206, "youngs_modulus_gpa": 69.219, "mean_coordination": 3.943, "mean_bond_length_angstrom": 1.622, "formation_energy_ev_per_atom": -2.883, "bulk_modulus_gpa": 41.133, "shear_modulus_gpa": 28.38, "failures": [], "structure_from_the_learned_potential": {"cubic_cell_side_angstrom": 11.28, "positions_angstrom": {"Al": [[0.292, 9.19, 3.761], [6.264, 4.216, 3.445], [3.039, 7.961, 2.288], [5.833, 5.7, 10.55], [10.358, 9.571, 0.886], [1.776, 9.881, 1.02], [8.856, 4.868, 10.497], [9.461, 4.73, 4.083]], "B": [[9.443, 7.281, 3.523], [3.717, 4.129, 9.956], [1.71, 7.622, 8.71], [8.886, 9.69, 3.216], [4.518, 4.016, 1.117], [1.887, 7.097, 4.411]], "O": [[6.031, 9.908, 5.902], [5.599, 4.09, 1.857], [10.557, 1.736, 10.073], [4.769, 4.19, 10.979], [4.649, 7.682, 2.784], [4.56, 5.614, 6.856], [2.024, 6.866, 3.067], [2.948, 9.825, 2.517], [7.584, 1.61, 6.113], [2.73, 6.42, 5.245], [5.002, 10.166, 8.221], [10.032, 6.024, 9.965], [1.774, 1.186, 5.832], [9.496, 9.719, 8.296], [5.434, 10.306, 3.364], [5.699, 5.768, 4.103], [9.689, 2.542, 7.593], [8.359, 0.829, 8.959], [2.734, 1.885, 11.199], [4.667, 1.532, 6.174], [2.431, 4.224, 10.354], [0.65, 3.469, 0.899], [7.958, 4.678, 2.955], [2.752, 10.658, 11.114], [6.142, 3.518, 7.057], [9.034, 9.974, 1.941], [6.293, 5.39, 8.922], [0.621, 8.403, 8.153], [4.998, 0.492, 10.288], [3.242, 3.823, 1.537], [7.464, 5.648, 0.074], [6.658, 8.065, 4.148], [6.043, 2.892, 4.443], [1.118, 6.809, 9.874], [2.791, 8.413, 9.287], [7.121, 10.008, 9.719], [9.75, 8.664, 3.788], [4.117, 3.925, 8.714], [2.664, 8.22, 0.603], [8.539, 3.389, 9.773], [4.478, 6.723, 10.739], [2.26, 6.663, 7.809], [0.093, 10.519, 6.637], [10.595, 8.188, 11.05], [4.923, 9.18, 10.69], [9.071, 3.613, 5.277], [7.981, 10.246, 4.069], [9.454, 6.425, 4.52], [0.428, 10.864, 4.117], [0.463, 9.082, 1.996], [1.047, 8.077, 4.826], [0.441, 10.842, 9.165], [4.367, 0.596, 1.54], [9.42, 4.67, 0.922], [9.167, 6.941, 2.196], [4.236, 8.115, 6.642], [3.498, 0.741, 3.957], [0.311, 10.982, 0.546], [0.258, 6.051, 0.747], [3.451, 10.518, 6.13], [9.546, 10.628, 10.687], [6.72, 6.72, 2.032], [10.855, 4.562, 3.05], [10.295, 1.305, 5.451]], "P": [[5.896, 7.026, 3.292], [11.145, 6.806, 10.696]], "Si": [[6.502, 9.704, 4.396], [10.983, 0.218, 10.412], [3.73, 0.596, 0.04], [3.689, 8.123, 10.571], [9.279, 2.161, 9.09], [3.339, 0.755, 5.572], [3.385, 6.721, 6.684], [8.101, 5.763, 1.683], [5.33, 4.643, 7.86], [11.154, 9.787, 8.038], [2.173, 3.32, 0.402], [8.57, 10.553, 9.334], [5.516, 10.315, 9.722], [0.349, 0.373, 5.513], [6.102, 2.341, 5.941], [4.652, 9.644, 6.756], [10.996, 4.676, 1.485], [4.07, 11.007, 2.862], [9.128, 2.24, 6.088]]}}, "structure_relaxed_by_dft": {"cubic_cell_side_angstrom": 11.268, "positions_angstrom": {"Al": [[0.296, 9.187, 3.764], [6.268, 4.207, 3.447], [3.025, 7.944, 2.29], [5.823, 5.674, 10.554], [10.351, 9.569, 0.881], [1.772, 9.868, 1.021], [8.836, 4.874, 10.488], [9.441, 4.729, 4.087]], "B": [[9.426, 7.29, 3.527], [3.704, 4.121, 9.939], [1.718, 7.597, 8.689], [8.885, 9.702, 3.218], [4.504, 4.008, 1.122], [1.891, 7.075, 4.398]], "O": [[6.017, 9.907, 5.891], [5.58, 4.105, 1.868], [10.558, 1.741, 10.058], [4.757, 4.171, 10.967], [4.615, 7.644, 2.832], [4.581, 5.612, 6.839], [1.994, 6.839, 3.046], [2.947, 9.81, 2.513], [7.578, 1.585, 6.119], [2.734, 6.38, 5.219], [4.986, 10.127, 8.216], [10.012, 6.036, 9.974], [1.769, 1.198, 5.833], [9.493, 9.701, 8.287], [5.428, 10.294, 3.347], [5.73, 5.764, 4.119], [9.676, 2.549, 7.585], [8.361, 0.827, 8.954], [2.708, 1.872, 11.177], [4.661, 1.53, 6.172], [2.418, 4.216, 10.341], [0.634, 3.468, 0.9], [7.951, 4.682, 2.951], [2.743, 10.63, 11.09], [6.148, 3.505, 7.056], [9.036, 9.987, 1.942], [6.29, 5.38, 8.925], [0.633, 8.388, 8.135], [4.989, 0.486, 10.267], [3.224, 3.807, 1.534], [7.45, 5.648, 0.081], [6.66, 8.071, 4.123], [6.051, 2.88, 4.443], [1.118, 6.795, 9.86], [2.808, 8.379, 9.269], [7.115, 9.995, 9.703], [9.749, 8.673, 3.796], [4.11, 3.931, 8.694], [2.659, 8.207, 0.606], [8.527, 3.387, 9.778], [4.471, 6.697, 10.757], [2.264, 6.638, 7.784], [0.1, 10.509, 6.625], [10.612, 8.198, 11.029], [4.924, 9.159, 10.69], [9.04, 3.602, 5.266], [7.976, 10.253, 4.073], [9.431, 6.426, 4.519], [0.439, 10.862, 4.108], [0.459, 9.078, 1.999], [1.088, 8.089, 4.82], [0.447, 10.822, 9.157], [4.345, 0.596, 1.527], [9.409, 4.686, 0.922], [9.138, 6.968, 2.194], [4.219, 8.102, 6.598], [3.497, 0.743, 3.955], [0.323, 10.979, 0.548], [0.26, 6.057, 0.746], [3.439, 10.509, 6.12], [9.546, 10.615, 10.676], [6.691, 6.717, 2.028], [10.839, 4.585, 3.056], [10.281, 1.303, 5.445]], "P": [[5.888, 7.019, 3.298], [11.14, 6.809, 10.685]], "Si": [[6.498, 9.705, 4.387], [10.982, 0.223, 10.402], [3.713, 0.587, 0.023], [3.688, 8.1, 10.569], [9.272, 2.166, 9.085], [3.331, 0.762, 5.571], [3.391, 6.697, 6.658], [8.087, 5.774, 1.682], [5.338, 4.636, 7.849], [11.15, 9.771, 8.024], [2.153, 3.308, 0.398], [8.567, 10.537, 9.324], [5.509, 10.294, 9.713], [0.351, 0.38, 5.506], [6.102, 2.328, 5.941], [4.638, 9.629, 6.742], [10.982, 4.684, 1.49], [4.062, 10.999, 2.855], [9.112, 2.234, 6.083]]}}, "run_times": ["melt and quench on the learned potential PET-MAD-S 1.6 (with VASP's single points, to correct its pressure), 6 runs (99 to 100 atoms): 3,733 to 8,906 s each on 4 vCPUs (AMD EPYC, Intel Xeon).", "r²SCAN+rVV10 relaxation in VASP, 6 runs (99 to 100 atoms): 258 to 942 s each on 16 vCPUs (AMD EPYC, Intel Xeon).", "r²SCAN response to a field in VASP, 4 runs (99 to 100 atoms): 1,187 to 1,846 s each on 16 vCPUs (AMD EPYC).", "r²SCAN+rVV10 force constants in VASP, 4 runs (99 to 100 atoms): 414 to 588 s each on 16 vCPUs (AMD EPYC, Intel Xeon).", "r²SCAN+rVV10 elastic constants in VASP, 6 runs (99 to 100 atoms): 768 to 1,219 s each on 16 vCPUs (AMD EPYC, Intel Xeon).", "HSE06 levels in VASP, 4 runs (99 to 100 atoms): 109 to 278 s each on 16 vCPUs (AMD EPYC).", "r²SCAN optical spectrum in VASP, 4 runs (99 to 100 atoms): 405 to 687 s each on 16 vCPUs (AMD EPYC).", "r²SCAN response to a field in VASP (again, by damped steps, as the Born charges had missed their sum rule), 2 runs (99 to 100 atoms): 1,126 to 2,744 s each on 16 vCPUs (AMD EPYC, Intel Xeon)."]}